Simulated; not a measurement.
{"formula": "AgAu2Zn5", "space_group": "I4/mmm", "property": "Mössbauer parameters", "of": {"nucleus": "197Au"}, "method": {"name": "r²SCAN", "program": "dft", "known_error": "Those of linear gold(I) were 11 to 38% too small, and those of square-planar gold(III) up to 1.9 mm/s off, most of all where the measured one is near zero."}, "notes": ["Spin–orbit coupling is left out, which can move the gradients at and beside Au. In our tests it moved some heavy elements' by next to nothing, and Bi's in Bi₂Se₃ by over half."], "caution": "The crystal's structure or ground state is in some doubt; see the notes after the results.", "structure": {"cell": {"a": 4.585, "c": 11.627}, "sites": [["Ag", "2a", 0, 0, 0], ["Au", "4e", 0, 0, 0.2561], ["Zn", "2b", 0, 0, 0.5], ["Zn", "8g", 0, 0.5, 0.124]], "relaxed_in": "r²SCAN", "starting_structure": "a calculated one from the Alexandria database"}, "values": {"sites": {"Au": {"isomer_shift_mm_per_s": null, "quadrupole_splitting_mm_per_s": -0.69, "Vzz_1e21_V_per_m2": -6.47, "asymmetry": 0, "Vzz_axis": "along c (along its bonds to Ag and Zn)"}}}, "ground_state": {"method": "r²SCAN", "program": "dft", "energy_above_hull_meV_per_atom": 56, "magnetic_order": "none"}, "notes_on_the_results": {"notes": ["The parameters are for atoms at rest. Velocities are for the γ ray of 77.3 keV. The splitting has the sign of eQVzz, for the ground level's tabulated quadrupole moment Q of +547 mb (Stone, IAEA, INDC(NDS)-0833, 2021).", "At Au the isomer shift comes out as +2.23 mm/s.", "By Löwdin's projections in the DFT code, Au's d orbitals hold 9.78 electrons, and dxy + dx²−y² − (dxz + dyz)/2 − dz² is +0.01, with z along the axis of Vzz. These counts move charge from anions to cations, so they compare only between sites with like neighbours, and to about 0.03 electron. A positive imbalance makes Vzz more positive, but uneven p orbitals, which aren't counted, often outweigh it.", "The isomer shift is against a source in Pt, from the density at the nucleus by a straight line that is fitted to the measured shifts of 12 sites. It misses those by nearly a fifth of their range, so the shift isn't given as a value.", "The remaining notes are on the crystal's structure and ground state.", "The crystal's relaxation moved far from the starting structure."]}, "run_times": {"this_property": ["r²SCAN single point with electric field gradients (8 atoms, 3,888 k-points): 45 s on 4 vCPUs (Intel Xeon).", "r²SCAN single point with electric field gradients on a coarser k-mesh as a check (8 atoms, 1,600 k-points): 27 s on 4 vCPUs (Intel Xeon).", "r²SCAN single point (8 atoms, 800 k-points): 22 s on 4 vCPUs (AMD EPYC).", "Together these used 6.3 vCPU-minutes."]}}